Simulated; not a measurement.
{"material": "ZrO2 with Pr on 6.25% of the cation sites and compensating vacancies on 1.56% of the O sites, stress-free", "series": ["ZrO2 with 2 X on cation sites and 1 anion vacancy, in a cell of 32 formula units, stress-free: the element X changes", "Fluorite oxides with 2 Pr on cation sites and 1 anion vacancy, in a cell of 32 formula units, stress-free: the host changes", "ZrO2 with 2n Pr on cation sites and n anion vacancies, in a cell of 32 formula units, stress-free: the number n changes"], "method": "Plane-wave PAW DFT in our DFT code, with static nuclei, in a neutral periodic cell of 32 formula units, Zr30Pr2O63. Structures were searched with the learned potential PET-MAD, which also proposed the steps, and relaxed on r²SCAN+rVV10's forces at the k-point (¼, ¼, ¼). Values in r²SCAN, PBEsol and LDA are each relaxed again in that functional, on its own lattice, and HSE06's are single points on the r²SCAN+rVV10 structures. Energies, gaps and charges are taken on four k-points that include Γ, after a search for lower electronic states, which also tries spin in the main method, and in the others if the gap is narrow. A gap is between the last filled and the first empty level there, a defect's included. The smooth cutoff is centred at 570 eV, or 510 eV in HSE06. The cell's edges are free and its angles held. The polar phase's long axis is a, its polar and spacer layers alternate along b, and its polar axis is c. Space groups are those of the pure oxides. The starting state was tested for a plateau by relaxing its atoms further, towards 0.001 eV/Å, and then its cell if they moved, and any fall of over 0.5 meV per formula unit was kept. The reversed states and any minimum on a route weren't tested so. The cations are in one fixed quasi-random arrangement. The 4f shell of Pr is held in the core. Coordinations are Hoppe's effective ones, with their weighted bond lengths. The dopants' and vacancies' sites aren't searched again in the reversed state, so it can differ in energy. Uniform reversal is a climbing elastic band on which the rows of anions along c are held in step, as is the ions' net shift along a and b. The atoms are otherwise free. A barrier is its top over the starting state. That top wasn't tested for a second unstable direction, so a lower way may lie beside it. The polarisation is half the charge that a reversal moves along c, by Berry phases. Those phases, and the images' and the reversed state's energies, are at (¼, ¼, ¼). The steepest slope is the field along c at which the band's own path would run downhill throughout. Nothing is relaxed in a field, so it only estimates the intrinsic coercive field. Real films switch by nuclei and moving walls, at lower fields. The free path holds no atoms, and its barrier depends on the cell's size. It was searched with PET-MAD, on which its way between the saddles rests. The other methods have only the saddle that is highest in the main one.", "known_errors": ["The checks against measurements give mean differences, for r²SCAN+rVV10 unless another method is named. Our marks were set beforehand. A value's is in brackets, and changes between compositions or stresses have to be within 50% of their size, with 80% going the right way.", "The polarisation by the tetragonal route, against spontaneous ones inferred from Y-doped HfO2 films: 12% off on 3 values (mark 20%). This met our marks.", "That polarisation, against √3 times the remanent one of (111) HfO2 films with Ce, Y or Zr: 2.1 times as large on 5 values (mark 20%); the changes are 46% off; 2 of 2 go the right way. This missed our marks. A remanent value counts only the part of a film that is polar and switches.", "The steepest slope of a uniform reversal's energy against its polarisation, on the route where it's least, against the coercive fields along c of (111) HfO2 films with Ce, Y or Zr: 7.7 times as large on 5 values (mark 50%). This missed our marks. Films switch by nuclei and moving walls.", "Barriers have no measured values. Other dopants weren't checked, nor the effects of vacancies or strain.", "VASP's r²SCAN+rVV10 differs by 4% on 22 barriers (of 74 meV per formula unit on average).", "In undoped crystals, on 24 barriers (of 106 meV per formula unit on average), the differences from the RPA are 5% for r²SCAN+rVV10, 7% for r²SCAN, 5% for PBEsol, 9% for LDA and 12% for HSE06.", "The free path is searched twice, the second time harder, and the lower sound one is kept. ", "Our DFT code warns that the Berry phases' mesh is coarse, but 2×2×4 k-points changed 15 polarisations by 0.3% at most.", "Another quasi-random arrangement of the dopants changed 48 uniform barriers by 11% on average, and 37 meV per formula unit at most."], "starting_state": {"r²SCAN+rVV10": {"a_b_c_A": [5.297, 5.084, 5.123], "volume_per_cation_site_A3": 34.49, "by_element": {"Pr": {"coordination": 6.5, "bond_A": 2.366, "bader_charge_e": 2.21}, "Zr": {"coordination": 6.6, "bond_A": 2.144, "bader_charge_e": 2.68}, "O": {"coordination": 3.3, "bond_A": 2.149, "bader_charge_e": -1.35}}, "mean_anion_shifts_from_fluorite_A": {"tetragonal_along_a": 0.352, "polar_along_c": 0.275, "antipolar_along_c": 0.27}}, "gap_eV": {"r²SCAN+rVV10": 3.77, "HSE06": 4.84}}, "uniform_reversal": {"by the tetragonal structure": {"motion": "The threefold oxygens go back through their fluorite sites, and the same layers end polar.", "barrier_meV_per_formula_unit": {"r²SCAN+rVV10": 42.4, "r²SCAN": 41.8, "PBEsol": 39.2, "HSE06": 40.5}, "polarisation_uC_per_cm2": {"r²SCAN+rVV10": 46.6, "r²SCAN": 44.7, "PBEsol": 47.3, "LDA": 47.8}, "steepest_slope_as_a_field_there_and_back_MV_per_cm": {"r²SCAN+rVV10": [7.5, 4.2], "r²SCAN": [7.0, 3.5], "PBEsol": [7.2, 4.2], "LDA": [20.7, 8.1]}, "reversed_state's_energy_meV_per_formula_unit": {"r²SCAN+rVV10": 33.2, "r²SCAN": 31.9, "PBEsol": 29.3, "LDA": 29.3}, "r²SCAN+rVV10": {"tetragonal_minimum": "yes", "anions'_mean_travel_against_the_cations_A": 0.517, "effective_charge_of_an_anion_over_that_travel_e": -1.97, "images": {"charge_switched_uC_per_cm2": [0.0, 5.9, 11.2, 18.3, 25.0, 35.6, 46.5, 53.9, 64.1, 75.1, 80.2, 86.6, 93.1], "energy_meV_per_formula_unit": [0.0, 5.1, 13.7, 21.7, 24.5, 18.6, 11.9, 20.7, 34.9, 42.4, 41.0, 36.2, 33.2], "largest_force_left_eV_per_A": 0.07}}, "top": {"r²SCAN+rVV10": {"a_b_c_A": [5.262, 5.122, 5.128], "volume_per_cation_site_A3": 34.55, "by_element": {"Pr": {"coordination": 6.9, "bond_A": 2.356, "bader_charge_e": 2.21}, "Zr": {"coordination": 6.4, "bond_A": 2.141, "bader_charge_e": 2.69}, "O": {"coordination": 3.3, "bond_A": 2.15, "bader_charge_e": -1.35}}, "mean_anion_shifts_from_fluorite_A": {"tetragonal_along_a": 0.296, "polar_along_c": -0.137, "antipolar_along_c": -0.11}}, "gap_eV": {"r²SCAN+rVV10": 3.86, "HSE06": 4.95}}}, "with the layers changing roles": {"motion": "The spacer layers turn polar as the polar ones turn into spacers. Halfway is the Pbcn structure, or the tetragonal one where the antipolar shift vanishes.", "barrier_meV_per_formula_unit": {"r²SCAN+rVV10": 35.3, "r²SCAN": 33.7, "PBEsol": 33.2, "HSE06": 33.6}, "polarisation_uC_per_cm2": {"r²SCAN+rVV10": 46.1, "r²SCAN": 43.5, "PBEsol": 46.6, "LDA": 48.1}, "steepest_slope_as_a_field_there_and_back_MV_per_cm": {"r²SCAN": [7.7, 3.5], "LDA": [7.3, 5.2]}, "reversed_state's_energy_meV_per_formula_unit": {"r²SCAN+rVV10": 23.7, "r²SCAN": 22.0, "PBEsol": 22.2, "LDA": 23.6}, "no_field": "In r²SCAN+rVV10 and PBEsol the band takes another way, or is too irregular for one.", "antipolar_shift_near_halfway_A": {"r²SCAN+rVV10": 0.03, "r²SCAN": 0.03, "PBEsol": 0.03, "LDA": 0.02}, "r²SCAN+rVV10": {"anions'_mean_travel_against_the_cations_A": 0.513, "effective_charge_of_an_anion_over_that_travel_e": -1.97, "images": {"charge_switched_uC_per_cm2": [0.0, 4.4, 7.8, 10.7, 5.9, 9.1, 13.4, 19.7, 28.8, 49.3, 69.0, 82.1, 92.2], "energy_meV_per_formula_unit": [0.0, 2.2, 6.4, 11.2, 3.9, 8.3, 15.8, 25.5, 30.8, 25.0, 35.3, 23.7], "largest_force_left_eV_per_A": 0.06}}, "top": {"r²SCAN+rVV10": {"a_b_c_A": [5.263, 5.121, 5.126], "volume_per_cation_site_A3": 34.54, "by_element": {"Pr": {"coordination": 7.0, "bond_A": 2.367, "bader_charge_e": 2.21}, "Zr": {"coordination": 6.3, "bond_A": 2.139, "bader_charge_e": 2.69}, "O": {"coordination": 3.2, "bond_A": 2.147, "bader_charge_e": -1.35}}, "mean_anion_shifts_from_fluorite_A": {"tetragonal_along_a": 0.295, "polar_along_c": -0.103, "antipolar_along_c": 0.109}}, "gap_eV": {"r²SCAN+rVV10": 3.94, "HSE06": 5.03}}}, "across the cation planes": {"motion": "The threefold oxygens go on through a plane of cations, by the Pbcm structure. That moves charge the opposite way to the other two routes.", "barrier_meV_per_formula_unit": {"r²SCAN+rVV10": 124.1, "r²SCAN": 135.0, "PBEsol": 126.8, "LDA": 125.0, "HSE06": 153.3}, "polarisation_uC_per_cm2": {"r²SCAN+rVV10": 65.4, "r²SCAN": 67.0, "PBEsol": 65.8, "LDA": 65.8}, "steepest_slope_as_a_field_there_and_back_MV_per_cm": {"r²SCAN+rVV10": [14.4, 13.7], "r²SCAN": [15.0, 14.5], "PBEsol": [15.1, 14.4], "LDA": [15.3, 14.5]}, "reversed_state's_energy_meV_per_formula_unit": {"r²SCAN+rVV10": 4.6, "r²SCAN": 4.8, "PBEsol": 4.1, "LDA": 3.8}, "r²SCAN+rVV10": {"anions'_mean_travel_against_the_cations_A": 0.708, "effective_charge_of_an_anion_over_that_travel_e": -2.02, "images": {"charge_switched_uC_per_cm2": [0.0, 8.2, 18.5, 31.3, 47.6, 65.9, 83.5, 99.0, 112.3, 122.8, 130.9], "energy_meV_per_formula_unit": [0.0, 7.7, 36.7, 73.0, 108.5, 124.1, 109.8, 74.7, 35.7, 11.7, 4.6], "largest_force_left_eV_per_A": 0.06}}, "top": {"r²SCAN+rVV10": {"a_b_c_A": [5.323, 5.026, 5.047], "volume_per_cation_site_A3": 33.76, "by_element": {"Pr": {"coordination": 6.6, "bond_A": 2.388, "bader_charge_e": 2.21}, "Zr": {"coordination": 6.1, "bond_A": 2.128, "bader_charge_e": 2.67}, "O": {"coordination": 3.0, "bond_A": 2.123, "bader_charge_e": -1.34}}, "mean_anion_shifts_from_fluorite_A": {"tetragonal_along_a": 0.355, "polar_along_c": 0.623, "antipolar_along_c": 0.623}}, "gap_eV": {"r²SCAN+rVV10": 3.75, "HSE06": 4.77}}}}, "easiest_uniform_route": {"r²SCAN+rVV10": "with the layers changing roles", "r²SCAN": "with the layers changing roles", "PBEsol": "with the layers changing roles", "HSE06": "with the layers changing roles"}, "lowest_free_path_found": {"search": "PET-MAD relaxed 14 paths, towards 3 reversed states. The one that was kept, by its r²SCAN+rVV10 top, began as the route with the layers changing roles, taken as a moving front. It has 2 high summits in PET-MAD, of which r²SCAN+rVV10 refined 1.", "barrier_meV_per_formula_unit": {"r²SCAN+rVV10": 29.2, "r²SCAN": 28.1, "PBEsol": 27.3, "LDA": 24.3, "HSE06": 26.6}, "r²SCAN+rVV10": {"barrier_eV_per_cell": 0.93, "barrier_over_the_lowest_uniform_one": 0.83, "rows_of_oxygen_at_the_top": {"under a fifth of the way": 0, "on their way": 9, "over four fifths of the way": 7}}, "top": {"r²SCAN+rVV10": {"a_b_c_A": [5.266, 5.12, 5.129], "volume_per_cation_site_A3": 34.56, "by_element": {"Pr": {"coordination": 7.0, "bond_A": 2.379, "bader_charge_e": 2.22}, "Zr": {"coordination": 6.4, "bond_A": 2.139, "bader_charge_e": 2.69}, "O": {"coordination": 3.2, "bond_A": 2.147, "bader_charge_e": -1.35}}, "mean_anion_shifts_from_fluorite_A": {"tetragonal_along_a": 0.302, "polar_along_c": -0.112, "antipolar_along_c": 0.129}}, "gap_eV": {"r²SCAN+rVV10": 4.01, "HSE06": 5.1}}}, "changes": {"from": "ZrO2, stress-free", "the barrier to uniform reversal by the tetragonal structure, in meV per formula unit": {"r²SCAN+rVV10": 0.2, "r²SCAN": 1.0, "PBEsol": -2.3, "HSE06": -0.6, "methods_agree_on_the_sign": "too close to tell"}, "the barrier to uniform reversal with the layers changing roles, in meV per formula unit": "Not compared, as the two cases' bands pass by different structures halfway.", "the barrier to uniform reversal across the cation planes, in meV per formula unit": {"r²SCAN+rVV10": -5.0, "r²SCAN": -7.4, "PBEsol": -8.0, "LDA": -5.7, "HSE06": -10.5, "methods_agree_on_the_sign": "yes"}, "the barrier on the lowest free path found, in meV per formula unit": {"r²SCAN+rVV10": -13.0, "r²SCAN": -12.7, "PBEsol": -14.3, "LDA": -14.0, "HSE06": -14.3, "methods_agree_on_the_sign": "yes", "note": "The two paths lead to different reversed states, by different routes, which the methods can rank differently. The two paths differ in kind, as only one has its rows in step at its top."}, "the polarisation that reverses by the tetragonal structure, in μC/cm²": {"r²SCAN+rVV10": -7.1, "r²SCAN": -7.0, "PBEsol": -7.2, "LDA": -8.6, "methods_agree_on_the_sign": "yes"}, "the polarisation that reverses across the cation planes, in μC/cm²": {"r²SCAN+rVV10": -1.1, "r²SCAN": -0.8, "PBEsol": -0.4, "LDA": -0.3, "methods_agree_on_the_sign": "too close to tell"}}, "r²SCAN+rVV10_structure_at_the_top_with_the_layers_changing_roles": {"cell_A": [[10.527, 0.0, 0.0], [0.0, 10.242, 0.0], [0.0, 0.0, 10.251]], "fractional_positions": {"Pr": "0.9986 0.9945 0.0269; 0.2467 0.4992 0.2684", "Zr": "0.0063 0.9972 0.5250; 0.9905 0.2524 0.2792; 0.9963 0.2578 0.7752; 0.0011 0.5020 0.0197; 0.0131 0.4906 0.5247; 0.9876 0.7512 0.2770; 0.9946 0.7493 0.7678; 0.2391 0.9965 0.2844; 0.2422 0.9919 0.7728; 0.2389 0.2318 0.0039; 0.2642 0.2558 0.5274; 0.2423 0.5001 0.7797; 0.2585 0.7622 0.0319; 0.2618 0.7554 0.5273; 0.5011 0.0122 0.0275; 0.5131 0.9981 0.5312; 0.5014 0.2454 0.2805; 0.4937 0.2609 0.7817; 0.5069 0.5205 0.0100; 0.5098 0.4985 0.5266; 0.4956 0.7618 0.2796; 0.4904 0.7631 0.7781; 0.7426 0.0039 0.2734; 0.7468 0.9923 0.7754; 0.7546 0.2477 0.0166; 0.7599 0.2535 0.5271; 0.7329 0.5016 0.2718; 0.7472 0.4964 0.7716; 0.7551 0.7517 0.0172; 0.7596 0.7527 0.5214", "O": "0.1594 0.1156 0.1393; 0.0833 0.1064 0.3759; 0.1717 0.1087 0.6239; 0.1110 0.1267 0.8789; 0.0930 0.3625 0.1424; 0.1398 0.3566 0.4077; 0.1104 0.3686 0.6531; 0.1424 0.3720 0.8979; 0.1565 0.6088 0.0996; 0.0848 0.6132 0.3810; 0.1694 0.6123 0.6277; 0.0834 0.6031 0.8625; 0.1152 0.8534 0.1599; 0.1472 0.8696 0.4073; 0.1049 0.8706 0.6504; 0.1471 0.8600 0.8918; 0.4014 0.1729 0.1209; 0.3400 0.1431 0.3769; 0.4236 0.1454 0.6297; 0.3515 0.1295 0.8761; 0.4025 0.3804 0.3974; 0.3587 0.3880 0.6522; 0.3875 0.3815 0.9144; 0.4055 0.6439 0.1318; 0.3454 0.6565 0.3839; 0.4211 0.6431 0.6312; 0.3481 0.6366 0.8833; 0.3548 0.9000 0.1484; 0.3993 0.8941 0.4005; 0.3597 0.8858 0.6514; 0.3931 0.8853 0.9030; 0.6436 0.1338 0.1426; 0.5939 0.1096 0.3862; 0.6709 0.1073 0.6303; 0.6004 0.1309 0.8890; 0.5545 0.3960 0.1555; 0.6502 0.3630 0.3926; 0.6070 0.3633 0.6456; 0.6408 0.3821 0.8986; 0.6542 0.6252 0.1288; 0.5849 0.6127 0.3785; 0.6705 0.6035 0.6214; 0.6025 0.6315 0.8763; 0.5959 0.8871 0.1517; 0.6478 0.8674 0.3977; 0.6089 0.8644 0.6508; 0.6386 0.8833 0.9044; 0.8857 0.1442 0.1459; 0.8402 0.1338 0.3910; 0.9199 0.1410 0.6333; 0.8480 0.1286 0.8841; 0.8306 0.3889 0.1425; 0.8952 0.3839 0.4001; 0.8604 0.3823 0.6515; 0.8926 0.3712 0.9006; 0.9096 0.6422 0.1252; 0.8316 0.6412 0.3705; 0.9159 0.6395 0.6204; 0.8446 0.6230 0.8839; 0.8421 0.8758 0.1536; 0.8972 0.8815 0.3991; 0.8554 0.8847 0.6434; 0.8825 0.8642 0.8868"}}, "run_times": ["tighter r²SCAN+rVV10 relaxations of the phases in our DFT code, 12 runs (95 atoms): 53 to 86 s each on 8 vCPUs (AMD EPYC 9755).", "one route's r²SCAN+rVV10 relaxations and elastic bands in our DFT code, with starts and steps from PET-MAD, 3 runs (95 atoms): 806 to 1,768 s each on 8 vCPUs (AMD EPYC 9755).", "a search for paths with PET-MAD, and its r²SCAN+rVV10 saddles in our DFT code, 2 runs (95 atoms): 1,223 to 1,833 s each on 16 vCPUs (AMD EPYC 9755, Intel Xeon Platinum 8488C).", "r²SCAN+rVV10 single points in our DFT code, with a search for lower electronic states and Bader charges (95 atoms): 1,561 s on 8 vCPUs (AMD EPYC 9755).", "the phases, bands and saddle relaxed again in r²SCAN, in our DFT code, with steps from PET-MAD (95 atoms): 2,049 s on 8 vCPUs (AMD EPYC 9755).", "tighter r²SCAN relaxations of the phases in our DFT code (95 atoms): 299 s on 8 vCPUs (AMD EPYC 9755).", "r²SCAN single points in our DFT code, with a search for lower electronic states (95 atoms): 613 s on 8 vCPUs (AMD EPYC 9755).", "the phases, bands and saddle relaxed again in PBEsol, in our DFT code, with steps from PET-MAD (95 atoms): 1,252 s on 8 vCPUs (AMD EPYC 9755).", "tighter PBEsol relaxations of the phases in our DFT code (95 atoms): 186 s on 8 vCPUs (AMD EPYC 9755).", "PBEsol single points in our DFT code, with a search for lower electronic states (95 atoms): 388 s on 8 vCPUs (AMD EPYC 9755).", "the phases, bands and saddle relaxed again in LDA, in our DFT code, with steps from PET-MAD (95 atoms): 1,973 s on 8 vCPUs (AMD EPYC 9755).", "tighter LDA relaxations of the phases in our DFT code (95 atoms): 191 s on 8 vCPUs (AMD EPYC 9755).", "LDA single points in our DFT code, with a search for lower electronic states (95 atoms): 345 s on 8 vCPUs (AMD EPYC 9755).", "HSE06 single points in our DFT code, with a search for lower electronic states (95 atoms): 58 s on one H100.", "r²SCAN+rVV10 single points in our DFT code, with a search for lower electronic states and Berry phases (95 atoms): 1,957 s on 8 vCPUs (AMD EPYC 9755).", "r²SCAN single points in our DFT code, with a search for lower electronic states and Berry phases (95 atoms): 1,678 s on 8 vCPUs (AMD EPYC 9755).", "PBEsol single points in our DFT code, with a search for lower electronic states and Berry phases (95 atoms): 2,024 s on 8 vCPUs (AMD EPYC 9755).", "LDA single points in our DFT code, with a search for lower electronic states and Berry phases (95 atoms): 1,063 s on 8 vCPUs (AMD EPYC 9755).", "r²SCAN+rVV10 single points in our DFT code, with a search for lower electronic states, 2 runs (95 atoms): 210 to 264 s each on 8 vCPUs (AMD EPYC 9755)."]}